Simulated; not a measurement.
{"formula": "LaCoO3", "space_group": "R-3c", "property": "dielectric response", "method": {"name": "PBEsol+U (U = 3.32 eV on Co) perturbation theory, at 0 K", "program": "dft", "known_error": "In our tests of PBEsol on magnetic insulators, nearly all with a U, the electronic permittivity was typically 17% above the measured one (17 crystals, whose mean errors ran from 5 to 40%), and the static one typically 15% off, mostly too high, and at worst by about 43% (19, many measured at room temperature)."}, "notes": ["The remaining notes are on the crystal's structure and ground state.", "In a compound of low-spin Fe, Co or Ni without moments, the gap in r²SCAN+U can be too wide as well as too narrow."], "caution": "The crystal's structure or ground state is in some doubt; see the notes after the results.", "structure": {"cell": {"a": 5.436, "c": 13.083}, "sites": [["La", "6a", 0, 0, 0.25], ["Co", "6b", 0, 0, 0], ["O", "18e", 0.4491, 0, 0.25]], "relaxed_in": "r²SCAN+U (U = 2.3 eV on Co)", "starting_structure": "a calculated one from the Materials Project"}, "values": {"static_permittivity": null, "electronic_permittivity": null, "ionic_permittivity": null, "refractive_index": null, "principal_refractive_indices": null, "birefringence": null, "reflectance_below_the_gap": null, "electronic_polarisability_Å3_per_formula_unit": null, "static_permittivity_tensor": null, "electronic_permittivity_tensor": null, "born_charges_e": null, "infrared_active_frequencies_cm-1": null, "permittivity_that_each_adds": null, "other_optical_frequencies_cm-1": null, "highest_polar_longitudinal_frequency_cm-1": null}, "ground_state": {"method": "r²SCAN+U", "program": "dft", "energy_above_hull_meV_per_atom": 0, "magnetic_order": "none"}, "notes_on_the_results": {"notes": ["Perturbation theory here doesn't take r²SCAN+U with spin, so the crystal was relaxed again in PBEsol+U, with a U of 3.32 eV on Co. These results are for that crystal, and the structure that is given is the one from which it began. The new cell is 3.0% smaller, and its gap on the k-mesh is 0.80 eV.", "The numbers that follow are only as calculated, and are too unsure to count as results. The crystal counts as one without moments, though its state keeps up to 0.1 μB on some atoms. Its numbers are therefore a GGA's, and don't compare with the r²SCAN values of other crystals without moments.", "Electronic permittivity ε∞, with the ions held: 9.66 in the plane of a and b and 9.09 along c, with a mean of 9.47. Well below the gap and above the vibrations, the mean gives a refractive index of 3.077, and the birefringence is 0.093, with the lower index for a field along c. The least direct gap is only 0.89 eV in PBEsol+U, whose gaps are usually too narrow, so the electronic permittivity and the figures that follow from it may be too large. In our tests r²SCAN's ε∞ was 7% above measurement in GaAs, but 29% in Cu₂O, whose band edge has d states.", "Born charges in e, as means over directions: La +4.39, Co +3.58, O −2.66 (principal values −4.02, −1.98 and −1.97).", "Static permittivity, with the ions free and the cell held: 28.0 in the plane of a and b and 30.7 along c, with a mean of 28.9. Of the 19.4 that the ions add to the mean permittivity, 6.04 comes from the vibration at 173 cm⁻¹ (kinetic energy 42% O, 34% La and 24% Co), 4.32 from that at 155 cm⁻¹ (43% La, 31% O and 26% Co) and 2.91 from that at 328 cm⁻¹ (76% Co and 22% O). The polar vibrations' mean frequency, weighted by what each adds and taken over inverse squares, is 205 cm⁻¹.", "Optical vibrations at Γ, without the longitudinal shift, run from 82 to 692 cm⁻¹, and number 27. The lowest optical vibration's kinetic energy is 84% O and 16% La, and the highest one's 100% O. With the field that a long polar wave brings, the polar vibrations reach 641 cm⁻¹ at most, so the highest frequency is still the 692 of one that isn't polar.", "The remaining notes are on the crystal's structure and ground state.", "It has no moments but a trace, of 0.08 μB. Its two spins still fill differently shaped orbitals. That is a mixture of low and high spin, which this method can give near a spin crossover, and which may not be real."]}, "run_times": {"this_property": ["PBEsol+U single point, 3 runs (10 atoms): from 7 s (108 k-points, spin-polarised) to 8 s (8×8×8 k-mesh) on 4 vCPUs (AMD EPYC), summing to 22 s.", "PBEsol+U relaxation (10 atoms, 196 k-points, 5 steps): 7 s on 4 vCPUs (AMD EPYC).", "PBEsol+U single point with band energies, 2 runs (10 atoms, 7×7×7 k-mesh): 7 s (bands at 8 k-points) and 9 s (bands at 117 k-points) on 4 vCPUs (AMD EPYC).", "PBEsol+U DFPT Γ-point phonons, permittivity and Born charges with their ground state (10 atoms, 6×6×6 k-mesh, 6×6×6 k-mesh for the field's response in a reduced basis): 1.8 min on 16 vCPUs (AMD EPYC).", "Together these used 32 vCPU-minutes."]}}